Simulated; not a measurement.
{"property": "migration barrier of a dopant or an impurity", "host": "HfO2", "host_structure": "monoclinic", "guest": "B", "defect": "interstitial B", "charge": 3, "unpaired_electrons": 0, "choice_of_charge": "A rough first look in r²SCAN tried the charges +3, +1 and −1. This one was taken as the lowest of those over part of the gap. It needn't be the stable one at a given Fermi level.", "definition": "The highest point of the lowest path that was found on which the guest can travel without end in at least one direction, counted from the defect's lowest form (a form is a relaxed local minimum), at a fixed charge and spin. As for diffusion in equilibrium, the path needn't pass through that form, though a guest that starts there has to get out of it first. The guest may take a host atom's site while that atom stays beside it (within 3.3 Å for the lowest form, unless the path has a lower one, and about 4.7 Å on the way, or 0.3 Å more in the larger cell). It leaves out the energy to form the defect, and any trapping at others.", "method": "Plane-wave PAW DFT in our DFT code, on the host's r²SCAN lattice, with the supercell fixed and all atoms free. Forms were relaxed from many starts and joined by climbing-image elastic bands, in r²SCAN at 420 eV, in 96 sites with one mean-value k-point. The search then went on from its low forms and hops in 240 sites with the Γ point. In all it took 153 relaxations and 138 bands in r²SCAN. r²SCAN's barrier is from single points on the deciding structures, at 520 eV with one mean-value k-point. HSE06's adds to each of those the change from r²SCAN to HSE06 in the 96-site cell, where both relaxed the forms and the bands. HSE06 had no search of its own. The barrier has no spin polarisation. Single points at 420 eV, with the searches' k-points, then tested the lowest form and the highest saddle against r²SCAN's triplet and, if that lay under 2.5 eV above, against a start with opposite spins. Warnings about magnetism can come from those. A charged cell has a uniform background, and no correction, which would nearly cancel in a barrier. There is no zero-point, thermal, spin–orbit or added dispersion term.", "known_errors": "Against measured barriers of interstitials, r²SCAN missed 13 in covalent semiconductors, mostly silicon, by 0.11 eV on average (at worst 0.75 too low); 5 of H, Li and He in TiO₂, SnO₂ and In₂O₃ by 0.42 eV on average (at worst 1.15 too low); and 10 loosely measured ones, most in nitrides, by 0.43 eV on average (at worst 1.15 too low). HSE06 did about as well. None was of a halogen or in HfO₂, ZrO₂ or Al₂O₃, and a measured barrier can include trapping or be along a harder direction. The search can miss a lower form or path. A second one, with other random starts and twice the effort, moved 3 of 97 barriers by over 0.1 eV. VASP, on the same structures, came within 0.02 eV of 18 r²SCAN barriers of closed-shell defects in hosts with a gap, on average, and 0.11 at worst.", "migration_barrier_eV": {"r2SCAN": 0.58, "HSE06": 0.7}, "r2SCAN_barrier_is_for_travel": "along [0 0 1]", "directions": {"about": "These are r²SCAN's as relaxed, and those by extent count from form A. Directions and planes are in the conventional cell, and stand for their equivalents, which together may span more dimensions than one path does. All but the lowest had a lighter search, and so are upper bounds.", "r2SCAN_barriers_by_extent_of_travel_eV": {"along [0 0 1]": 0.57, "within the (1 0 0) plane": 1.1, "in all three dimensions": 3.37}}, "path": {"about": "Structures and energies here are r²SCAN's as relaxed, before the final single points, and energies count from form A. A letter stands for all of a form's copies by symmetry, and a hop may be taken either way. Up to five of the lowest forms are listed, with those on the path. Other atoms than those named may lie well off their sites.", "forms": {"A": {"r2SCAN_energy_eV": 0.0, "is": "B between the sites. Nearest to the guest are 4 O at 1.43 to 1.52 Å."}, "B": {"r2SCAN_energy_eV": 0.02, "is": "B between the sites. Nearest to the guest are 4 O at 1.44 to 1.54 Å."}, "C": {"r2SCAN_energy_eV": 0.06, "is": "B between the sites. Nearest to the guest are 3 O at 1.36 to 1.39 Å."}, "D": {"r2SCAN_energy_eV": 0.07, "is": "B between the sites. Nearest to the guest are 3 O at 1.37 to 1.39 Å."}, "E": {"r2SCAN_energy_eV": 0.16, "is": "B between the sites. Nearest to the guest are 4 O at 1.46 to 1.53 Å."}}, "hops": [{"hop": 1, "between": ["A", "E"], "largest_moves": "B by 1.4 Å", "r2SCAN_energies_along_it_eV": [0.0, 0.31, 0.33, 0.57, 0.16], "is_the_highest": true}, {"hop": 2, "between": ["B", "E"], "largest_moves": "B by 1.0 Å", "r2SCAN_energies_along_it_eV": [0.02, 0.13, 0.13, 0.39, 0.16]}, {"hop": 3, "between": ["C", "B"], "largest_moves": "O by 0.7 Å and B by 0.5 Å", "r2SCAN_energies_along_it_eV": [0.06, 0.13, 0.28, 0.13, 0.02]}, {"hop": 4, "between": ["A", "C"], "largest_moves": "B by 0.6 Å", "r2SCAN_energies_along_it_eV": [0.0, 0.07, 0.15, 0.1, 0.06]}], "a_sequence_of_hops_that_repeats": [1, 2, 3, 4], "at_the_highest_saddle": "Nearest to the guest are 3 O at 1.39 to 1.42 Å and 1 O at 2.08 Å."}, "r2SCAN_as_relaxed_by_sites_in_the_supercell_eV": {"96": 0.58, "240": 0.57, "96, for the larger cell's form and saddle": 0.58}, "structures": {"about": "The cells are the host's r²SCAN ones. The atoms are those within 4.5 Å of the guest, in Å from it, as r²SCAN relaxed them. The saddle needn't lie beside the lowest form.", "space_group": "P2_1/c (14)", "conventional_cell_ang": [[5.114, 0.0, 0.0], [0.0, 5.182, 0.0], [-0.871, 0.0, 5.223]], "supercell_ang": [[-3.373, 10.363, -10.446], [3.373, 10.363, 10.446], [14.471, 0.0, 5.223]], "lowest_form": ["B 0.00 0.00 0.00", "O -0.60 -0.75 -1.06", "O 1.35 -0.38 0.39", "O -0.11 1.46 -0.26", "O -0.92 -0.09 1.21", "Hf -2.18 0.77 -0.50", "Hf 0.70 1.22 1.95", "Hf 1.12 -2.09 -0.97", "O 2.11 -0.42 -2.10", "O 2.09 2.22 0.79", "Hf 3.26 0.66 -0.49", "O 1.29 -0.35 3.15", "O -0.13 -3.44 -0.18", "O -3.44 -0.45 0.56", "Hf -2.30 -1.53 2.17", "Hf 1.03 3.28 -0.90", "O -0.57 -2.57 2.44", "O -0.60 2.59 2.45", "O -3.00 -0.36 -2.07", "O 2.19 -2.90 0.74", "Hf -1.47 -1.51 -3.10", "O -0.28 0.00 -3.75", "O -2.94 2.21 0.76", "O 0.26 -2.60 -2.77", "O 0.27 2.60 -2.77", "O 2.58 2.12 -1.85", "O -2.59 2.17 -1.89", "Hf 1.45 1.08 -3.50", "Hf 2.86 -1.56 2.26", "O 3.82 0.02 1.42", "O -2.95 -2.96 0.75", "O -1.50 -0.74 3.96", "O -2.50 -3.01 -1.85", "O -0.75 4.22 -1.08", "O 1.75 2.19 3.45", "Hf 0.59 -4.09 1.73", "O 2.64 -3.11 -1.90"], "highest_saddle": ["B 0.00 0.00 0.00", "O 0.52 0.23 1.28", "O 0.80 -0.84 -0.78", "O -1.41 -0.17 0.00", "O 0.26 1.51 -1.40", "Hf -1.39 1.29 1.69", "Hf -0.92 -2.10 -1.15", "Hf 1.74 -1.64 1.16", "O -0.08 -2.53 0.87", "Hf 2.21 0.74 -1.50", "O -1.49 -0.54 -2.49", "O -0.19 2.78 0.99", "O 3.17 -0.38 0.14", "O -2.47 2.14 0.01", "Hf -3.04 0.72 -1.54", "O 2.74 2.15 -0.03", "Hf -0.83 3.29 -0.97", "O -2.29 -0.41 2.70", "O 1.36 0.05 -3.32", "Hf -0.39 1.04 -3.63", "O -2.40 -3.01 -0.04", "O 2.65 -0.46 2.76", "O 0.37 -3.46 -1.75", "O -0.50 1.73 3.48", "O -1.89 2.21 -2.63", "Hf -3.54 -1.53 1.21", "O 2.70 -3.03 -0.05", "O 2.26 2.21 2.57", "Hf 1.27 0.75 3.84", "O -4.03 -0.84 -0.69", "Hf 1.64 3.71 1.16", "Hf 3.86 1.11 1.58", "O 0.94 4.26 -0.80", "O 0.08 -0.83 4.36", "O 3.68 -0.46 -2.45"]}, "warnings_in_any_run_including_those_set_aside": {"cutoff_below_recommended": "The cutoff of 420 eV is below the recommended 500 eV.", "lost_moment": "An atom or the cell lost its initial magnetic moment.", "neb_end_point": "The first end point is at least 0.132 eV higher than another geometry on the same side of the energy maximum, so the barrier from this end point is underestimated.", "barrier_in_doubt": "The path is highest at an end point, so it has no barrier, to the accuracy of force_tolerance."}, "run_times": ["a first look at one charge, with several r²SCAN relaxations side by side, in our DFT code (97 atoms): 520 s on 16 vCPUs (AMD EPYC).", "a stretch of the search, which is many r²SCAN relaxations and elastic bands, in our DFT code, 6 runs (97 to 241 atoms): 475 to 6,604 s each on 16 vCPUs (AMD EPYC).", "r²SCAN single point, in our DFT code, 2 runs (97 atoms): 34 to 38 s each on 16 vCPUs (AMD EPYC).", "r²SCAN single point, at the higher cutoff and on the finer mesh, in our DFT code, 5 runs (241 atoms): 96 to 152 s each on 16 vCPUs (AMD EPYC).", "relaxations in r²SCAN and then in HSE06, in our DFT code, 3 runs (97 atoms): 118 to 148 s each on 16 vCPUs (AMD EPYC).", "elastic bands in r²SCAN and then in HSE06, with their ends' relaxations, in our DFT code, 2 runs (97 atoms): 556 to 606 s each on 16 vCPUs (AMD EPYC).", "HSE06 single point, in our DFT code (97 atoms): 104 s on 16 vCPUs (AMD EPYC).", "r²SCAN single points that test a closed shell against spin-polarised states, in our DFT code, 3 runs (97 to 241 atoms): 92 to 296 s each on 16 vCPUs (AMD EPYC)."]}